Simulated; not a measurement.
{"formula": "Nb2AlC", "space_group": "P6_3/mmc", "property": "the optical frequencies, with the atoms that move in each", "method": {"name": "lattice dynamics at Γ, starting from the crystal as relaxed in rev-vdW-DF2", "program": "VASP 6.6.1", "run_in": "rev-vdW-DF2", "as_run": ["VASP calculated the vibrations at Γ from displacements in rev-vdW-DF2, for the relaxed crystal."], "in_general": "The harmonic frequencies at the zone centre of the primitive cell are calculated in the ground state's own method and magnetic order, for a metal or an insulator. They leave out the longitudinal shift, anharmonicity and the rest of the zone, so they can't show that a crystal is stable. Against 15 or more crystals' measurements, r²SCAN's and HSE06's highest frequency was typically 2 or 3% off, more if soft. Our DFT code gives the force constants, or VASP the forces on displaced atoms, from which our own scripts take them. The scripts impose the crystal's symmetry and the acoustic sum rule, and find the modes."}, "notes": ["VASP calculated the vibrations at Γ from displacements in rev-vdW-DF2, for the relaxed crystal."], "values": {"lowest_optical_vibration_at_Γ_in_cm⁻¹": 83, "highest_vibration_at_Γ_without_the_longitudinal_shift_in_cm⁻¹": 639}, "structure": {"cell": {"a": 3.108, "c": 13.888}, "sites": [["Nb", "4f", "1/3", "2/3", 0.5895], ["Al", "2c", "1/3", "2/3", 0.25], ["C", "2a", 0, 0, 0]], "relaxed_in": "rev-vdW-DF2", "starting_structure": "a calculated one from the Materials Project"}, "notes_on_the_results": {"notes": ["Optical vibrations at Γ in cm⁻¹, each with the element that has the largest share of its kinetic energy: 83 (×2, 94% Nb), 124 (94% Nb), 146 (×2, 52% Al), 178 (×2, 100% Nb), 182 (×2, 88% Al), 195 (×2, 52% Nb), 216 (78% Nb), 250 (100% Nb), 342 (78% Al), 349 (88% Al), 620 (94% C), 622 (94% C), 638 (×2, 94% C), 639 (×2, 94% C).", "Each element's frequency in cm⁻¹, if one of its atoms moved in every primitive cell, all in step, with the other atoms held, as a root mean square over sites and directions: Nb 190, Al 233 and C 615. That leaves out the forces between an atom and its own copies, the nearest 3.1 Å away, so an atom that moved alone could be far faster. The root mean square of all the frequencies at Γ, with the three acoustic ones as zero, is 355 cm⁻¹."]}, "run_times": {"this_calculation": ["VASP, rev-vdW-DF2 forces in one displaced cell for Γ phonons, 5 runs (8 atoms, 1,024 k-points): 2.9 to 8.7 min each on 16 vCPUs, summing to 28 min."]}}